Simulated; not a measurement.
{"fragment": "HBr", "formula": "HBr", "face": "ScSi(010)", "about": "Part of a network of reactions for the thermal atomic layer deposition of ScSi on itself. The slab was cut from the crystal at rev-vdW-DF2's lattice (a = 3.975, b = 9.870, c = 3.658 Å), and is 7.6 Å thick, with its lowest 50% of atoms held and Sc and Si outermost. In rev-vdW-DF2 it had the lowest surface energy of 26 endings of 9 low-index faces that aren't polar, each in its smallest cell, at chemical potentials midway between those of the film's equilibria with its two neighbouring solids. In rev-vdW-DF2's tests of this slab with Cl, CO and an adatom, a finer k-mesh than the energies' moved an energy of adsorption by up to 0.01 eV (0.6%), a wider cell (where the site was the same) by 0.007 eV (0.3%), and more held layers by 0.02 eV (1.1%), where the percentages are of those energies' mean size. Its low work function can bring the program's warning of density in the vacuum, but 7.5 Å more vacuum moved the energies of HN(CH₃)₂, CH₃ and Br by at most 0.001 eV (0.1% of their binding).", "method": "Plane-wave PAW DFT. rev-vdW-DF2 made the structures and vibrations, from starts that learned potentials proposed, and r²SCAN+rVV10, optB88-vdW and RPBE are single points on those structures. optB88-vdW is close kin to rev-vdW-DF2, so their agreement shows little, and RPBE has no dispersion, so it binds large fragments too weakly. A star marks what is adsorbed. Each fragment is alone in its cell on a clean face, where a film that grows is crowded and rough. Energies are electronic, with no zero-point energy unless they say so. The slab is Sc32Si32, with its lowest 32 atoms held, in a cell of 1.16 nm² by 25 Å, with a dipole correction. Its k-mesh is 2×2 shifted for structures and 3×3 for energies, which are extrapolated from a Gaussian smearing of 0.2 eV. Each energy had a search for lower electronic states. rev-vdW-DF2's also tested for a magnet, and the other methods have spin only where it found one. Free molecules and solids were relaxed in rev-vdW-DF2 too, in cells and meshes of their own, and each method has one cutoff for them and the slab. Atoms count as bonded within 1.22 times the sum of their covalent radii plus 0.1 Å, and hollows of different stacking aren't told apart. Wavenumbers are with the slab held still, so by the reduced mass the stretch of a bond to one of its atoms is too low, by up to about half where that atom is much the lighter.", "search": "The learned potential PET-MAD relaxed 32 starts, which were made by docking it at random sites. It then tried 16 changes to the lowest. Another learned potential relaxed 48 more starts. DFT relaxed 5 of the proposed structures.", "known_errors": ["Against 9 binding energies of H, O and small molecules on Ru, Rh and Ir, derived from measurements, the mean absolute error was 0.33 eV (29% of the mean size) in rev-vdW-DF2, 0.49 (43%) in r²SCAN+rVV10, 0.33 (29%) in optB88-vdW and 0.29 (25%) in RPBE. In rev-vdW-DF2, all of them were too strong. RPBE's error is mostly that of NH₃ and two alkanes, which it binds too weakly or not at all. In rev-vdW-DF2, 7 differences between them of over 0.2 eV (0.61 on average) were 25% off, and 100% had the right sign. So rev-vdW-DF2 missed our pass mark (0.2 eV and 25%, with differences under 50% off and 85% right in sign). Trends between faces are barely tested. No measured case had a halogen, a precursor or a large ligand, or was on Mo or a compound.", "A random 75 early fragments were searched again, about three times as hard and from another seed. In rev-vdW-DF2 that found a state over 0.1 eV lower (3% of a mean formation energy) in 6 of them, by at most 0.8 eV. The larger ones among them had had about 50 to 65 starts on PET-MAD, where later ones have 112."], "first_starts_that_became_something_else_on_PET-MAD": {"Br* + H*": 21}, "adsorption_energy_eV": {"reaction": "HBr(g) → HBr*", "rev-vdW-DF2": -0.47, "r²SCAN+rVV10": -0.46, "optB88-vdW": -0.51, "RPBE": -0.05, "range": "0.46 eV, 123% of their mean size (0.05 eV without RPBE)", "signs": "agree"}, "desorption": {"about": "Whole, by detailed balance with an ideal gas, assuming that every collision sticks with no barrier, on 15 sites a nm². It may react sooner. The adsorbate's atoms vibrate harmonically on a rigid slab, with imaginary modes and those under 50 cm⁻¹ raised to that, which understates the entropy of what is loosely bound.", "°C": [200, 300, 400], "rev-vdW-DF2_zero_point_change_on_adsorbing_eV": 0.01, "free_energy_of_adsorption_at_10_Pa_eV": {"rev-vdW-DF2": [0.55, 0.76, 0.97], "r²SCAN+rVV10": [0.57, 0.78, 0.98], "optB88-vdW": [0.52, 0.73, 0.94]}, "log10_rate_constant_per_s": {"rev-vdW-DF2": [9.8, 10.6, 11.1], "r²SCAN+rVV10": [10.0, 10.7, 11.2], "optB88-vdW": [9.5, 10.3, 10.9], "range": [0.5, 0.4, 0.3]}, "unbound_at_this_structure_or_too_weakly_bound_for_a_rate_in": ["RPBE"]}, "in_rev-vdW-DF2": {"bonded": "Br to 2 Sc", "bonds_to_the_slab_Å": {"Br1–Sc(s)": [3.05, 3.05]}, "own_bonds_Å": {"Br1–H2": 1.5}, "bader_charge_e": -0.2, "bader_charges_e": {"Br1": -0.26, "H2": 0.06}, "work_function_eV": {"clean": 2.93, "with_it": 2.81}, "d_band_centre_of_the_bonded_atoms_when_clean_eV": 1.38, "largest_move_of_a_slab_atom_Å": 0.06, "wavenumbers_cm-1": "26 38 68 336 399 1853", "poses_and_their_eV_above_it_on_the_structures_mesh": [["Br to 2 Sc", 0.0], ["Br to 1 Sc", 0.01]], "structure_Å": "Br1 0.00 0.00 2.43; H2 0.82 -0.75 3.44; Sc(s) 1.60 0.98 0.03; Sc(s) -0.84 -1.68 0.03"}, "doubts": ["Some of these results are doubtful; see the notes after them."], "notes_on_the_results": {"doubts": ["In DFT 1 of its 5 starts didn't stay whole, and the lowest of those became Br* + H*, so this minimum may be a high and short-lived one, whose energy is no guide to how strongly the face binds it."]}, "run_times": ["a search for a fragment's poses with the learned potential PET-MAD (66 atoms): 164 s on 16 vCPUs (Intel Xeon).", "relaxations with a learned potential, and not DFT (66 atoms): 12 s on one shared H100.", "rev-vdW-DF2 relaxation of a slab, 6 runs (64 to 66 atoms): 36 to 325 s each on 16 vCPUs (AMD EPYC, Intel Xeon).", "rev-vdW-DF2 single point on a slab, with a search for lower electronic states, 4 runs (64 to 66 atoms): 26 to 436 s each on 16 vCPUs (AMD EPYC, Intel Xeon).", "r²SCAN+rVV10 single point on a slab, with a search for lower electronic states, 2 runs (64 to 66 atoms): 99 to 196 s each on 16 vCPUs (AMD EPYC, Intel Xeon).", "optB88-vdW single point on a slab, with a search for lower electronic states, 2 runs (64 to 66 atoms): 34 to 54 s each on 16 vCPUs (AMD EPYC).", "RPBE single point on a slab, with a search for lower electronic states, 2 runs (64 to 66 atoms): 48 to 53 s each on 16 vCPUs (Intel Xeon).", "rev-vdW-DF2 force constants of an adsorbate by finite differences in the DFT code (66 atoms): 144 s on 16 vCPUs (AMD EPYC)."]}